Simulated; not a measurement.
{"formula": "ScCo3Si7", "space_group": "R-3c", "property": "electric field gradients and quadrupole couplings", "method": {"name": "r²SCAN", "program": "dft", "known_error": "In our tests on 74 crystals, 83 quadrupole couplings of various elements lay typically 10% from the measured ones, and within 25% four times in five, though small ones can be far off."}, "notes": ["The gradients are for atoms at rest. Vzz is the tensor's principal value of largest size. A coupling is the size of eQVzz/h, for the isotope's tabulated quadrupole moment Q (Stone, IAEA, INDC(NDS)-0833, 2021). A site's number counts its element's sites in the structure's order.", "The remaining notes are on the crystal's structure and ground state.", "r²SCAN puts the magnetic metals Cr, Fe and Co too low in energy beside many of their compounds, so one that has been made can seem unstable, most of all where that element is among its competing phases."], "caution": "Some of these results are doubtful; see the notes after them.", "values": {"sites": {"Sc": {"Vzz_1e21_V_per_m2": 1.86, "asymmetry": 0.0, "Vzz_axis": "along c", "isotope": "45Sc", "quadrupole_coupling_size_MHz": 9.92, "highest_NQR_line_MHz": 2.13}, "Co": {"Vzz_1e21_V_per_m2": -4.86, "asymmetry": 0.39, "isotope": "59Co", "quadrupole_coupling_size_MHz": 49.4, "highest_NQR_line_MHz": 10.4}, "Si1": {"Vzz_1e21_V_per_m2": 3.21, "asymmetry": 0.0}, "Si2": {"Vzz_1e21_V_per_m2": 4.34, "asymmetry": 0.41}}}, "structure": {"cell": {"a": 7.188, "c": 18.761}, "sites": [["Sc", "6b", 0, 0, 0], ["Co", "18e", 0.3227, 0, 0.25], ["Si", "6a", 0, 0, 0.25], ["Si", "36f", 0.0127, 0.2102, 0.1367]], "relaxed_in": "r²SCAN", "starting_structure": "a calculated one from the Alexandria database"}, "ground_state": {"method": "r²SCAN", "program": "dft", "energy_above_hull_meV_per_atom": 35, "magnetic_order": "none"}, "notes_on_the_results": {"notes": ["At Co, Si1 and Si2, a coarser mesh of k-points may change the gradient by up to a quarter, or by 0.04 × 10²¹ V/m² where it is small."]}, "run_times": {"this_property": ["r²SCAN single point with electric field gradients, 2 runs (22 atoms): 11 s (7×7×7 k-mesh) and 17 s (9×9×9 k-mesh) on 16 vCPUs (AMD EPYC)."]}}